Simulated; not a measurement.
{"formula": "CsAmSe2", "space_group": "P6_3/mmc", "property": "band gap", "method": {"name": "HSE06, without phonons or spin–orbit coupling", "program": "our DFT code", "known_error": "We have no test on such magnets, and in our tests on four magnetic dioxides of actinides HSE06 missed the measured gap by 0.3 eV on average."}, "notes": ["The least direct gap is taken within one spin.", "With americium this gap may depend on the code: in our one test, of its diiodide, VASP's was 0.4 eV narrower than our DFT code's.", "HSE06 with spin–orbit coupling isn't set up here for magnets.", "Spin–orbit coupling, which is left out, splits a partly filled f shell, and may change this gap markedly.", "The remaining notes are on the crystal's structure and ground state.", "Nearly all the compounds of Am from which the hull is built are copies of like elements' compounds, so a missing competing phase is likelier than usual.", "A partly filled 5f shell has several states in r²SCAN, and a calculation can end in one that is up to 0.1 eV per atom above the lowest, with another gap and another ranking of the magnetic orders. In our tests against measurement, r²SCAN bound trivalent americium too weakly, by about 0.8 eV for each Am atom, and tetravalent by 0.4. So it can make americium divalent where it really isn't.", "The ground state's moments on americium are the spins alone, without the orbital moments that spin–orbit coupling brings. In trivalent americium, the usual kind, the orbital moment cancels the spin, so americium may really have no moment.", "r²SCAN puts the filled 5f levels of americium too high and the empty ones too low, which can close a gap, and then makes its magnetic order unreliable.", "r²SCAN+rVV10 can give a metal moments that are too large, or that the real one lacks, and can choose the wrong order."], "caution": "The crystal's structure or ground state is in some doubt; see the notes after the results.", "structure": {"cell": {"a": 4.342, "c": 16.423}, "sites": [["Cs", "2c", "1/3", "2/3", 0.25], ["Am", "2a", 0, 0, 0], ["Se", "4f", "1/3", "2/3", 0.5933]], "relaxed_in": "r²SCAN+rVV10", "starting_structure": "a guess, made by putting other elements into another crystal's structure, with its cell estimated from like compounds, by learned potentials and a fit to DFT's volumes"}, "values": {"band_gap_eV": 1.06, "gap_type": "indirect", "valence_top_at": "Γ", "conduction_bottom_at": "K", "least_direct_gap_eV": 1.6, "least_direct_gap_at": "Γ", "band_gap_with_spin_orbit_eV": null}, "ground_state": {"method": "r²SCAN+rVV10", "program": "our DFT code", "energy_above_hull_meV_per_atom": 0, "band_gap_eV": 0.0, "band_gap_with_spin_orbit_eV": 0.0, "magnetic_order": "ferromagnetic", "kind_of_order_is_decided_in_this_method": false}, "notes_on_the_results": {"notes": ["Both edges belong to the majority spin.", "The structure was relaxed as a metal's, since r²SCAN+rVV10 leaves it no gap.", "The remaining notes are on the crystal's structure and ground state.", "The magnetic order is undecided, since the lowest states are too close to rank with confidence."]}, "run_times": {"this_property": ["Our DFT code, HSE06 single point (8 atoms, 72 k-points, spin-polarised): 1.7 min on 16 vCPUs (AMD EPYC).", "Our DFT code, HSE06 single point (8 atoms, 72 k-points, spin-polarised): 79 s on 32 vCPUs (Intel Xeon).", "Our DFT code, PBEsol+U single point, 2 runs (8 atoms, 16 k-points, spin-polarised): 14 to 50 s each on 4 vCPUs (Intel Xeon).", "Our DFT code, PBEsol+U search for the lowest filling of the orbitals (8 atoms, 16 k-points, spin-polarised, light settings): 89 s on 4 vCPUs (Intel Xeon).", "Together these used 79 vCPU-minutes."]}}